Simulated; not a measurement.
{"formula": "SrGa2Sb2O7", "space_group": "R32", "property": "Seebeck coefficient against doping and temperature", "of": {"carriers": "electrons"}, "method": {"name": "Boltzmann equation at a constant relaxation time, on r²SCAN's bands with spin–orbit coupling", "program": "The DFT code and BoltzTraP2 26.3.1", "known_error": "In our only tests with gaps over 1 eV in r²SCAN, on three oxides and TiCoSb, whose gaps reach 2.2 eV, it fell short of all 14 measured coefficients, typically by a third."}, "notes": ["BoltzTraP2 interpolated the bands from 151 k-points that symmetry leaves distinct, and misses further points near the edges by about 1 meV.", "Each mass is that of one parabolic band with as many electrons and the same conductivity or Seebeck coefficient.", "While one sign of carrier conducts, the coefficient depends on how the relaxation time changes with energy, and not on its length. The second set of values has scattering in proportion to the density of states, which in doped crystals missed measurements by more, nearly always falling short, and sometimes had the wrong sign.", "The highest power factor is sought among the dopings of 10¹⁷ to 10²¹ per cm³ that give the coefficient the carriers' own sign, and leave the Fermi level within 0.5 eV of the gap.", "Doping only moves the Fermi level in the static crystal's bands, which is crude at 10²¹ per cm³. Phonon drag and polarons are left out, and whether the crystal can be so doped or so heated isn't calculated.", "The remaining notes are on the crystal's structure and ground state.", "The gap in r²SCAN is typically 20 to 30% too narrow, by our tests."], "caution": "Some of these results are doubtful; see the notes after them.", "structure": {"cell": {"a": 5.422, "c": 23.914}, "sites": [["Sr", "3a", 0, 0, 0], ["Ga", "6c", 0, 0, 0.4249], ["Sb", "6c", 0, 0, 0.2232], ["O", "3b", 0, 0, 0.5], ["O", "18f", 0.0102, 0.6267, 0.9343]], "relaxed_in": "r²SCAN", "starting_structure": "a calculated one, made by putting other elements into a structure from the Materials Project or the Crystallography Open Database and relaxing it with the learned potential PET-OMat"}, "values": {"net_doping_per_cm3": [1e+18, 1e+19, 1e+20, 1e+21], "seebeck_coefficient_microvolt_per_K": {"300 K": [-612, -414, -216, -47], "600 K": [-672, -474, -275, -86], "900 K": [-705, -506, -308, -112]}, "seebeck_coefficient_with_scattering_by_density_of_states_microvolt_per_K": {"300 K": [-604, -406, -210, -41], "600 K": [-664, -465, -267, -75], "900 K": [-693, -495, -296, -96]}, "seebeck_coefficient_by_axis_microvolt_per_K": {"a": {"300 K": [-612, -414, -216, -47], "600 K": [-672, -474, -275, -86], "900 K": [-704, -506, -308, -111]}, "c": {"300 K": [-617, -419, -222, -58], "600 K": [-693, -495, -298, -131], "900 K": [-781, -583, -388, -231]}}, "conductivity_over_relaxation_time_1e18_per_ohm_m_s": {"300 K": [0.03, 0.3, 2.9, 27], "600 K": [0.028, 0.28, 2.8, 26], "900 K": [0.027, 0.27, 2.7, 25]}, "conductivity_over_relaxation_time_by_axis_1e18_per_ohm_m_s": {"a": {"300 K": [0.044, 0.44, 4.4, 41], "600 K": [0.043, 0.42, 4.2, 39], "900 K": [0.04, 0.4, 4.0, 37]}, "c": {"300 K": [0.00025, 0.0025, 0.025, 0.27], "600 K": [0.00027, 0.0027, 0.027, 0.3], "900 K": [0.00031, 0.0031, 0.032, 0.39]}}, "fermi_level_above_the_conduction_band_bottom_eV": {"300 K": [-0.13, -0.07, 0.0, 0.15], "600 K": [-0.3, -0.18, -0.05, 0.14], "900 K": [-0.48, -0.31, -0.12, 0.13]}, "conductivity_mass_in_electron_masses": {"300 K": [0.95, 0.95, 0.96, 1.0], "600 K": [0.99, 0.99, 1.0, 1.1], "900 K": [1.0, 1.0, 1.1, 1.1]}, "seebeck_mass_in_electron_masses": {"300 K": [2.5, 2.5, 2.4, 1.6], "600 K": [2.0, 2.0, 1.9, 1.5], "900 K": [1.7, 1.7, 1.7, 1.4]}, "highest_power_factor_over_relaxation_time_1e10_W_per_m_K2_s": {"300 K": 15, "600 K": 28, "900 K": 38}, "doping_at_that_power_factor_per_cm3": {"300 K": 2e+20, "600 K": 3e+20, "900 K": 5e+20}, "seebeck_coefficient_at_that_power_factor_microvolt_per_K": {"300 K": -168, "600 K": -171, "900 K": -176}, "gap_of_these_bands_eV": 3.61}, "ground_state": {"method": "r²SCAN", "program": "dft", "energy_above_hull_meV_per_atom": 32, "magnetic_order": "none"}, "notes_on_the_results": {"notes": ["The bands have a gap of 3.61 eV, against a gap of 3.63 eV without spin–orbit coupling.", "Within 0.3 eV of their bottom, the conduction bands have minima at a point near k = (0.33, 0.35, 0.24) (2 valleys, in one spin–orbit branch) and at a point near k = (0.33, 0.33, 0) (2 valleys, in one spin–orbit branch, 0.01 eV higher). Here k is in the reciprocal axes of the conventional cell. Valleys with a barrier of under 15 meV between them count as one. Where the coupling parts the spins, a valley that is named for a point may lie beside it.", "The values without an axis are for grains of all orientations side by side. It can conduct under 5% as well along c as it does at best, so the coefficient there is of little use."]}, "run_times": {"this_property": ["r²SCAN+SOC single point with band energies, 3 runs (12 atoms, 49 k-points): from 26 s (bands at 28 k-points) to 61 s (bands at 118 k-points) on 16 vCPUs (Intel Xeon), summing to 1.9 min.", "BoltzTraP2, band interpolation and Boltzmann transport (12 atoms, 16 bands, 151 irreducible k-points): 4 s on 4 vCPUs (AMD EPYC).", "BoltzTraP2, band interpolation and search for valleys (12 atoms, 16 bands, 151 irreducible k-points): 2 s on 4 vCPUs (AMD EPYC).", "Together these used 32 vCPU-minutes."]}}